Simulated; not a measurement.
{"formula": "Pb4Ga4GeS12", "space_group": "P-42_1c", "property": "the gap and the moments in HISS, a hybrid with two range separations", "method": {"name": "a middle-range hybrid, starting from the crystal as relaxed in r²SCAN", "program": "dft", "run_in": "HISS", "in_general": "HISS has exact exchange only at middle range (Lucero et al., 2012). Spin–orbit coupling and zero-point motion are left out. Allowing for those, in our tests it usually beat HSE06 in main-group semiconductors above 1.5 eV (tetrahedral ones mostly within 0.3), copper and silver halides, and wide-gap ionic crystals, though there it stays too narrow. Narrower gaps were too wide, and transition-metal oxides' by up to 3 eV. The DFT code gives the levels and the moments, and our own scripts find the band edges among them.", "caveats": ["Spin–orbit coupling, which is left out, may narrow this gap. In our tests on 186 insulators with lead, pooled over methods from PBE and r²SCAN to hybrids and G₀W₀, it took 0.3 eV off the gap in the median, and up to 1.4.", "The authors of HISS fitted its three parameters partly to the band gaps of a small set of solids, and this crystal may have been among them."]}, "notes": ["The DFT code calculated the crystal as relaxed in r²SCAN, with no atom moved, in HISS, which has exact exchange only at middle range, on PBE: at most 36%, where two electrons are 0.8 Å apart, and none where they meet or are far apart."], "structure": {"cell": {"a": 12.782, "c": 6.21}, "sites": [["Pb", "8e", 0.0079, 0.3166, 0.4057], ["Ga", "8e", 0.148, 0.764, 0.957], ["Ge", "2a", 0, 0, 0], ["S", "8e", 0.019, 0.6406, 0.9652], ["S", "8e", 0.0923, 0.0966, 0.2294], ["S", "8e", 0.1898, 0.7943, 0.3092]], "relaxed_in": "r²SCAN", "starting_structure": "a measured one from the Crystallography Open Database"}, "values": {"band_gap_by_HISS_in_eV": 3.43, "excess_of_the_least_direct_gap_over_the_band_gap_by_HISS_in_eV": 0.13}, "notes_on_the_results": {"notes": ["Band gap (HISS): 3.43 eV, indirect, from Γ to A. The least direct gap is 3.56 eV, at A. Spin–orbit coupling, which is left out, may narrow this gap. In our tests on 186 insulators with lead, pooled over methods from PBE and r²SCAN to hybrids and G₀W₀, it took 0.3 eV off the gap in the median, and up to 1.4. r²SCAN's own gap is 2.68 eV, from M to A, and its least direct gap is 2.80 eV."]}, "run_times": {"this_calculation": ["HISS single point with band energies (42 atoms, 6 k-points, bands at 4 k-points): 5.3 min on 32 vCPUs (AMD EPYC)."]}}